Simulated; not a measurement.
{"material": "amorphous Al₇₇P₂₃ oxide", "family": "silicate glasses and oxynitrides", "design": {"base": "Al", "second": "P", "second_percent": 23, "third": null, "third_percent": 0, "fourth": null, "fourth_percent": 0, "nitrogen": 0}, "nominal_atomic_percent": {"Al": 28.21, "O": 63.37, "P": 8.42}, "method": "The learned potential PET-MAD-S 1.6 cooled 6 melts of about 101 atoms (starting temperature 3900 to 4300 K) at 86 to 94 K/ps, with its pressure corrected to DFT's, to 45% of their starting temperature, and then to 300 K in a few ps. r²SCAN+rVV10 then relaxed each glass's atoms and volume at 0 K. Springs kept the hot anions from pairing. So fast a quench leaves more disorder than a real glass has, and the composition may really crystallise or unmix. VASP then calculated the cells in r²SCAN+rVV10 at one k-point, without spin. A cell counts as relaxed if no force is over 0.15 eV/Å. A learned potential proposes how the ions follow a strain or a field, and directions in which it slides are pinned. That can leave one cell's modulus a fifth too high. The moduli are Voigt's averages, an upper bound. Neighbours are counted within 1.32 times the cation's usual distance to its three nearest anions, and their means are over the cations. The mean bond length averages each kind of bond's median. The formation energy is from the elements' crystals and molecules, whose runs had their own cutoff and k-meshes, with no correction. The electrons' responses are plain r²SCAN's. The spectrum is of independent electrons on a finer mesh, with the empty bands raised by HSE06's shift. Tauc's line is fitted where α is 30,000 to 200,000 per cm, and no gap is given where it ends well below the cells' lowest transitions. The index is at 633 nm, from ε∞ in a finite field, with that spectrum's dispersion.", "check_against_measurements": {"summary": "Against measurements on dense films and bulk glasses of oxides and oxynitrides, this method's mean error, and its root-mean-square error in a change, were: density 1% low and 5% (45 cases); Young's modulus 18% low and 21% (29 cases); index 1% high and 3% (34 cases); dielectric constant κ 3% low and 37% (76 cases); Tauc gap 13% low and 23% (31 cases, and 1 with no value). Over amorphous materials of all sorts, they were 1% high and 2% for 50 bond lengths, and 1% high and 13% for 53 coordination numbers. No formation energy or thermal conductivity was compared.", "properties": {"density": {"bar": "met", "least_change_taken_as_resolved": "12%"}, "Young's modulus": {"bar": "missed, with an error in a change of 21% (23% among films), against a bar of 11% and 64% for predicting no change", "least_change_taken_as_resolved": "26%"}, "refractive index": {"bar": "missed, with an error in a change of 4.1% among films, against a bar of 3.5% and 19% for predicting no change", "least_change_taken_as_resolved": "7%"}, "dielectric constant κ": {"bar": "missed, with an error in a change of 37% (45% among films), against a bar of 15% and 90% for predicting no change", "least_change_taken_as_resolved": "57%"}, "Tauc gap": {"bar": "missed, with an error in a change of 23%, against a bar of 9% and 39% for predicting no change", "least_change_taken_as_resolved": "26%"}, "mean bond length": {"bar": "missed, with an error in a change of 2.7% among films, against a bar of 2% and 22% for predicting no change", "least_change_taken_as_resolved": "4%"}, "mean coordination number": {"bar": "missed, with an error in a change of 13% (15% among films), against a bar of 10% and 69% for predicting no change", "least_change_taken_as_resolved": "17%"}}}, "density_g_per_cm3": {"mean": 2.951, "standard_error": 0.033, "cells": 6}, "youngs_modulus_gpa": {"mean": 114.533, "standard_error": 5.132, "cells": 6}, "refractive_index": {"mean": 1.616, "standard_error": 0.006, "cells": 4}, "static_dielectric_constant": {"mean": 6.863, "standard_error": 0.246, "cells": 4}, "tauc_gap_ev": {"mean": 6.259, "standard_error": 0.077, "cells": 4}, "mean_coordination": {"mean": 4.41, "standard_error": 0.036, "cells": 6}, "mean_bond_length_angstrom": {"mean": 1.747, "standard_error": 0.005, "cells": 6}, "formation_energy_ev_per_atom": {"mean": -3.008, "standard_error": 0.004, "cells": 6}, "reuss_lower_bound_on_youngs_modulus_gpa": 105.528, "neighbours": {"Al": {"O": {"number": 4.532, "median_distance_angstrom": 1.806}}, "O": {"Al": {"number": 2.018, "median_distance_angstrom": 1.806}, "P": {"number": 0.531, "median_distance_angstrom": 1.526}}, "P": {"O": {"number": 4.0, "median_distance_angstrom": 1.526}}}, "spectrum": {"note": "Near and below the gap it includes the defect states that so fast a quench leaves.", "photon_energy_ev": [5.3, 5.8, 6.3, 6.8, 7.3, 7.8, 8.3, 8.8, 9.3], "epsilon_2": [0.0, 0.005, 0.019, 0.077, 0.186, 0.299, 0.485, 0.688, 0.904]}, "notes_on_the_results": {"remarks": ["HSE06's highest filled and lowest empty levels at Γ, which may be a defect's, lie 5.71, 6.04, 5.15, 6.02 eV apart in the cells. It puts the six levels on each side of the gap 1.16 eV further apart, on average, than r²SCAN does.", "Tauc's line is fitted to the cells' mean r²SCAN spectrum of independent electrons, raised by that much, where α is 30,000 to 200,000 cm⁻¹. α first reaches 10,000 cm⁻¹ at 6.60 eV and 100,000 cm⁻¹ at 8.25 eV.", "The cells' own indices are 1.608, 1.632, 1.615, 1.609, and those cells' mean density is 2.972 g/cm³."]}, "run_times": ["melt and quench on the learned potential PET-MAD-S 1.6 (with VASP's single points, to correct its pressure), 6 runs (98 to 104 atoms): 4,695 to 9,529 s each on 4 vCPUs (AMD EPYC, Intel Xeon).", "r²SCAN+rVV10 relaxation in VASP, 6 runs (98 to 104 atoms): 213 to 396 s each on 16 vCPUs (AMD EPYC, Intel Xeon).", "r²SCAN response to a field in VASP, 4 runs (98 to 104 atoms): 387 to 1,042 s each on 16 vCPUs (AMD EPYC, Intel Xeon).", "r²SCAN+rVV10 force constants in VASP, 4 runs (98 to 104 atoms): 356 to 687 s each on 16 vCPUs (AMD EPYC, Intel Xeon).", "r²SCAN+rVV10 elastic constants in VASP, 6 runs (98 to 104 atoms): 624 to 1,687 s each on 16 vCPUs (AMD EPYC).", "HSE06 levels in VASP, 4 runs (98 to 104 atoms): 80 to 176 s each on 16 vCPUs (AMD EPYC, Intel Xeon).", "r²SCAN optical spectrum in VASP, 4 runs (98 to 104 atoms): 357 to 728 s each on 16 vCPUs (AMD EPYC, Intel Xeon)."]}